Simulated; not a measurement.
{"formula": "MgMoF5", "space_group": "P2_1/c", "property": "a calculation that gave no result", "of": {"calculation": "magnetocrystalline anisotropy", "settings": {"functional": "r2SCAN", "self-consistent": false}}, "method": {"name": "magnetocrystalline anisotropy, for the crystal as relaxed in r²SCAN+U (U = 2.7 eV on Mo)", "program": "dft"}, "notes": ["The remaining notes are on the crystal's structure and ground state.", "The gap in r²SCAN+U may be too narrow, but a U on Mo or W can also open a gap in a crystal that is really a metal.", "r²SCAN+U can choose the wrong magnetic order, or give one to a crystal that really has none."], "caution": "The crystal's structure or ground state is in some doubt; see the notes after the results.", "structure": {"cell": {"a": 5.073, "b": 10.119, "c": 7.653, "beta": 108.72}, "sites": [["Mg", "4e", -0.0239, -0.0078, 0.2845], ["Mo", "4e", 0.3959, 0.2407, 0.1319], ["F", "4e", 0.073, 0.1139, 0.1179], ["F", "4e", 0.1438, 0.1019, 0.5101], ["F", "4e", 0.2623, 0.6394, 0.8284], ["F", "4e", 0.3662, 0.586, 0.2499], ["F", "4e", 0.3492, 0.166, 0.8672]], "relaxed_in": "r²SCAN+U (U = 2.7 eV on Mo)", "starting_structure": "a calculated one from the Alexandria database"}, "ground_state": {"method": "r²SCAN+U", "program": "dft", "energy_above_hull_meV_per_atom": 75, "magnetic_order": "ferromagnetic", "kind_of_order_is_decided_in_this_method": false}, "notes_on_the_results": {"notes": ["The anisotropy is not settled, since second variation couldn't be solved, and self-consistent runs alone aren't made for an order of so low a symmetry. The finest k-mesh has 45 points, with a smearing of 0.05 eV.", "The remaining notes are on the crystal's structure and ground state.", "Another structure of this formula, one from the Materials Project in space group C2/c, lies 5 meV per atom below the crystal.", "The magnetic order is undecided, since the lowest states are too close to rank with confidence.", "The gap depends on the order: in r²SCAN+U and on the same k-points, another state, with opposed spins and no net moment, has a gap that is 0.08 eV wider."]}, "run_times": {"this_calculation": ["r²SCAN single point with force-theorem magnetic anisotropy, stopped by an error (28 atoms, 45 k-points, spin-polarised): 55 s on 16 vCPUs (AMD EPYC).", "r²SCAN single point (28 atoms, 45 k-points, spin-polarised): 33 s on 16 vCPUs (Intel Xeon).", "pymatgen, Ewald sums of magnetic dipoles: 1 s on 4 vCPUs (AMD EPYC).", "Together these used 24 vCPU-minutes."]}}